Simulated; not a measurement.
{"formula": "KVOF4", "space_group": "P2_1/c", "property": "elastic stiffness", "method": {"name": "r²SCAN, from the stresses under strains of about 1% with the atoms relaxed, at 0 K", "program": "dft", "known_error": "In our tests of r²SCAN on semiconductors and insulators without moments, the bulk modulus was typically 6% from the measured one (167 crystals), and the shear modulus 4%, mostly too high (57)."}, "notes": ["The constants are the independent ones, in Voigt's notation, with x along a and y in the plane of a and b.", "The first three moduli are a polycrystal's, as Hill's means of Reuss's and Voigt's bounds, and they give the sound speeds and the Debye temperature. The hydrostatic bulk modulus is a single crystal's, in the limit of zero pressure. The minimum conductivity is Cahill's estimate of what vibrations alone would carry in the same solid fully disordered, at high temperature, and isn't the crystal's.", "An elastically stable crystal can still have unstable vibrations.", "The remaining notes are on the crystal's structure and ground state.", "In a chromate or an alkali metal's vanadate, the gap in r²SCAN can be too wide, as four were by 15 to 23% in our tests."], "structure": {"cell": {"a": 5.516, "b": 13.474, "c": 5.453, "beta": 95.6}, "sites": [["K", "4e", 0.2284, 0.1196, 0.0134], ["V", "4e", 0.2924, 0.6452, 0.977], ["O", "4e", 0.2122, 0.5837, 0.2001], ["F", "4e", 0.0261, 0.7181, 0.8822], ["F", "4e", 0.2108, 0.5639, 0.7185], ["F", "4e", 0.396, 0.1078, 0.5322], ["F", "4e", 0.4226, 0.7434, 0.6424]], "relaxed_in": "r²SCAN", "starting_structure": "a calculated one from the Materials Project"}, "values": {"bulk_modulus_GPa": 21.1, "shear_modulus_GPa": 11.1, "young_modulus_GPa": 28.3, "poisson_ratio": 0.28, "elastically_stable": true, "elastic_constants_GPa": {"C11": 29.2, "C12": 14.6, "C13": 13.2, "C22": 35.8, "C23": 8.7, "C33": 55.4, "C44": 7.3, "C55": 10.6, "C66": 13.4, "C15": -0.2, "C25": -2.1, "C35": 2.7, "C46": 1.0}, "density_g_per_cm3": 3.0, "hydrostatic_bulk_modulus_GPa": 20.7, "bulk_modulus_bounds_GPa": [20.7, 21.5], "shear_modulus_bounds_GPa": [10.3, 11.9], "universal_anisotropy_index": 0.79, "bulk_over_shear_modulus": 1.9, "young_moduli_along_x_y_z_GPa": [21.5, 28.0, 48.5], "linear_compressibilities_along_x_y_z_per_TPa": [21.2, 16.9, 10.3], "longitudinal_sound_speed_km_per_s": 3.46, "transverse_sound_speed_km_per_s": 1.92, "mean_sound_speed_km_per_s": 2.14, "debye_temperature_K": 262, "minimum_lattice_thermal_conductivity_W_per_m_K": 0.69}, "ground_state": {"method": "r²SCAN", "program": "dft", "energy_above_hull_meV_per_atom": 0, "magnetic_order": "none"}, "run_times": {"this_property": ["r²SCAN relaxation in a fixed cell for the elastic constants, 9 runs (28 atoms, 48 k-points): from 13 s to 79 s (both of those: 6 steps) on 16 vCPUs, summing to 4.6 min."]}}